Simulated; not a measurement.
{"formula": "MnCu4Sn", "space_group": "F-43m", "property": "Bader charges", "method": {"name": "r²SCAN, with Bader's analysis of the density", "program": "our DFT code", "known_error": "In our tests on over 100 crystals, our DFT code's and VASP's mean charges of an element differed by 0.01 e in the median, and by about 0.3 e at most, in perchlorates, where our DFT code's match a calculation with all the electrons."}, "notes": ["A Bader charge is not an oxidation state: in a salt it's usually smaller, and in an alloy it also counts how the atoms share the space.", "Our own script averages the atoms' charges, and gives any maximum of the density on a bond between two like atoms of a non-metal or metalloid to those atoms.", "Electrons between the atoms, as in an electride, count as an atom's unless the density has a maximum there.", "The values leave out spin–orbit coupling.", "The remaining notes are on the crystal's structure and ground state.", "r²SCAN can give a metal moments that are too large, or that the real one lacks, and can choose the wrong order."], "caution": "The crystal's structure or ground state is in some doubt; see the notes after the results.", "structure": {"cell": {"a": 6.924}, "sites": [["Mn", "4a", 0, 0, 0], ["Cu", "16e", 0.6256, 0.6256, 0.6256], ["Sn", "4c", 0.25, 0.25, 0.25]], "relaxed_in": "r²SCAN", "starting_structure": "a calculated one from the Materials Project"}, "values": {"mean_charges_e": {"Mn": 0.8, "Cu": -0.22, "Sn": 0.09}, "mean_basin_volumes_Å3": {"Mn": 12.5, "Cu": 12.7, "Sn": 19.6}}, "ground_state": {"method": "r²SCAN", "program": "our DFT code", "energy_above_hull_meV_per_atom": 5, "magnetic_order": "antiferromagnetic"}, "notes_on_the_results": {"notes": ["The remaining notes are on the crystal's structure and ground state.", "In its magnetic order, a distortion strains the crystal by up to 0.3%, which is averaged out in the structure that is given."]}, "run_times": {"this_property": ["Our DFT code, r²SCAN single point with Bader charges (12 atoms, 500 k-points, spin-polarised): 51 s on 16 vCPUs (Intel Xeon)."]}}